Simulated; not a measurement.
{"material": "amorphous Zn₅₀In₃₁W₁₉ oxide", "nominal_atomic_percent": {"In": 12.23, "O": 60.55, "W": 7.5, "Zn": 19.72}, "how_its_cells_were_made": "The learned potential PET-MAD-S 1.6 cooled 6 melts of about 98 atoms (starting temperature 2800 to 3300 K) at 62 to 74 K/ps, with its pressure corrected to DFT's, to 45% of their starting temperature, and then to 300 K in a few ps. VASP, in r²SCAN+rVV10 without spin, then relaxed each glass's atoms and volume at 0 K. Springs kept the hot anions from pairing. So fast a quench leaves more disorder than a real glass has, and the composition may really crystallise or unmix.", "cell": "Number 1 of 6. One cell's values scatter about the glass's.", "atoms_in_the_cell": {"In": 12, "O": 62, "W": 8, "Zn": 20}, "structure": {"method": "A learned potential's quench, last relaxed in r²SCAN+rVV10 by our DFT code.", "cubic_cell_side_angstrom": 11.042, "positions_angstrom": {"In": [[5.46, 2.08, 0.24], [7.2, 9.32, 4.03], [10.34, 7.91, 2.44], [8.43, 10.96, 0.72], [7.9, 3.84, 6.04], [1.4, 8.05, 10.51], [10.41, 1.7, 8.73], [2.38, 6.62, 3.06], [6.88, 5.29, 10.7], [3.46, 5.26, 10.71], [5.79, 10.2, 9.39], [5.28, 6.34, 5.14]], "O": [[1.93, 4.85, 1.55], [9.02, 1.72, 1.96], [1.35, 0.95, 9.62], [3.16, 7.19, 9.93], [3.35, 8.98, 6.85], [1.2, 9.23, 8.62], [1.19, 1.63, 1.44], [10.52, 3.63, 0.29], [10.45, 7.82, 9.8], [9.45, 9.04, 0.85], [0.89, 6.3, 7.15], [9.72, 6.15, 1.16], [8.65, 2.6, 7.59], [10.8, 4.05, 2.95], [7.53, 10.63, 2.54], [8.07, 10.18, 5.79], [5.78, 2.09, 2.41], [0.6, 3.11, 8.07], [4.5, 5.05, 3.67], [4.18, 3.65, 0.8], [1.6, 9.9, 0.48], [3.38, 7.52, 4.66], [10.29, 0.29, 7.24], [7.25, 5.54, 4.86], [5.84, 8.42, 8.4], [7.17, 3.22, 10.46], [0.25, 6.57, 3.89], [0.08, 0.93, 4.29], [3.53, 3.16, 6.6], [6.51, 0.46, 7.91], [5.42, 10.8, 4.61], [3.68, 10.64, 9.02], [7.67, 1.96, 5.04], [9.19, 1.21, 10.26], [9.7, 5.04, 5.6], [8.32, 6.35, 9.6], [3.68, 0.86, 0.44], [5.28, 5.28, 9.27], [6.66, 0.52, 10.71], [0.99, 7.16, 1.37], [6.08, 4.01, 6.99], [3.07, 2.3, 3.64], [6.01, 7.86, 2.89], [7.25, 7.56, 0.58], [0.37, 9.61, 2.99], [3.5, 7.97, 1.86], [4.93, 2.55, 9.06], [5.23, 9.32, 0.25], [2.78, 10.47, 4.08], [7.24, 4.78, 1.71], [0.76, 5.63, 10.22], [0.55, 9.33, 5.72], [0.63, 3.23, 5.37], [8.63, 7.69, 3.63], [4.16, 5.92, 6.91], [8.06, 9.31, 9.54], [6.08, 8.23, 5.51], [2.06, 0.46, 6.64], [2.04, 5.16, 4.69], [5.11, 6.18, 0.68], [9.05, 7.86, 6.94], [2.93, 4.39, 8.9]], "W": [[8.66, 7.95, 10.48], [4.57, 3.92, 7.99], [2.48, 10.18, 7.81], [0.18, 4.75, 4.58], [1.03, 10.45, 4.4], [0.17, 5.18, 0.8], [1.96, 0.56, 0.2], [5.18, 7.89, 1.28]], "Zn": [[1.72, 2.36, 6.75], [10.57, 7.27, 7.96], [1.14, 4.85, 8.35], [4.24, 9.25, 5.02], [3.47, 3.79, 4.76], [2.47, 6.76, 6.22], [4.47, 1.05, 3.58], [7.48, 1.45, 3.16], [4.54, 7.08, 8.48], [8.75, 6.79, 5.38], [8.99, 1.1, 6.16], [6.43, 0.48, 6.07], [5.57, 4.08, 2.43], [7.42, 1.82, 8.97], [7.63, 6.21, 2.83], [10.72, 2.03, 2.73], [9.82, 9.62, 6.66], [8.75, 2.84, 0.42], [7.17, 8.69, 7.09], [2.74, 3.08, 1.99]]}}, "density": {"method": "The volume that VASP's r²SCAN+rVV10 gave after the learned potential's quench.", "known_error": "It was 4% from the measured density (root mean square) in 45 oxide glasses and dense films.", "g_per_cm3": 6.35}, "thermal_conductivity": {"method": "Calculated by the harmonic theory of Allen and Feldman, in r²SCAN+rVV10 without spin, by our plane-wave PAW DFT code. That relaxed the cell's atoms again at its volume, to 0.003 eV/Å, and found its force constants by perturbation theory, at 500 eV and Γ. They were interpolated to 4×4×4 wavevectors, with the long-ranged forces of the Born charges. A mode's diffusivity sums its couplings to the others by the heat flux, and we gave that sum's delta function a Gaussian's standard deviation of 0.91 meV, which is four spacings of the lower half of the modes. The modes have Bose–Einstein statistics, and the structure is frozen at every temperature. Anharmonicity, the long free paths of sound waves, any electrons' heat and a film's interfaces are left out.", "known_error": "It usually reads low, and it failed its check on films. For about 55 bulk oxide glasses at room temperature, it gave a median 0.8 of the measured value, and 0.65 to 1.1 for eight in ten. About a quarter of those were measured as diffusivities, which we multiplied by our own heat capacities. For 19 oxide and nitride films the median was 0.8 too, but that range was 0.5 to 1.6, and it predicted the changes between one laboratory's films no better than assuming none. In–Zn and In–Ga–Zn oxides read 0.45 to 0.75, and no oxide of Hf or Zr could be checked. Other temperatures are nearly unchecked, and the cold values can be much lower still, as Si₃N₄'s was at 100 K.", "at_300_k_w_per_m_k": 0.639, "along_x_y_and_z_at_300_k_w_per_m_k": [0.648, 0.636, 0.631], "by_temperature_w_per_m_k": {"100 K": 0.404, "150 K": 0.504, "200 K": 0.567, "250 K": 0.609, "300 K": 0.639, "400 K": 0.675, "500 K": 0.695, "600 K": 0.707}}, "dielectric_response": {"method": "Perturbation theory in r²SCAN+rVV10 by our DFT code, on a shifted 2×2×2 mesh, with the ions' part from the harmonic modes at Γ. One soft mode can dominate that part in a cell.", "known_error": "These weren't themselves checked against measurements. In 356 oxide cells both constants were a median 2% above those of a method in VASP, whose static constant erred by about 25% against measured oxides. That one was 1.6 to 1.8 times too high for five of nine films with much La or Zr, and only 0.4 to 0.6 of the four highest measured constants, those of Nb₂O₅, SrTa₂O₆, LaLuO₃ and a bismuth borate.", "electronic_dielectric_constant": 4.1, "static_dielectric_constant": 14.4, "mean_born_charges_e": {"In": 3.44, "O": -2.02, "W": 5.16, "Zn": 2.15}}, "run_times": ["r²SCAN+rVV10 relaxation, perturbation theory with a field and Allen–Feldman sums in our DFT code (102 atoms): 617 s on 16 vCPUs (AMD EPYC)."]}